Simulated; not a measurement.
{"formula": "V2O3F", "space_group": "C2", "property": "electric field gradients and quadrupole couplings", "method": {"name": "r²SCAN+U (U = 1 eV on V)", "program": "dft", "known_error": "In our tests on 74 crystals, none a known magnet or with a U, 83 quadrupole couplings lay typically 10% from the measured ones, but small ones can be far off, and in four salts with nearly degenerate d orbitals Fe's Mössbauer splittings were mostly 1.6 to 3 times too large."}, "notes": ["The gradients are for atoms at rest. Vzz is the tensor's principal value of largest size. A coupling is the size of eQVzz/h, for the isotope's tabulated quadrupole moment Q (Stone, IAEA, INDC(NDS)-0833, 2021). A site's number counts its element's sites in the structure's order.", "The gradients are those of the magnetic state, whose order, uneven filling of the orbitals or slight distortion can give a site a gradient or an asymmetry that the structure's symmetry forbids. Where it makes a site's atoms differ, the largest is given. An NQR line leaves out the hyperfine field of that order, which would split it.", "The remaining notes are on the crystal's structure and ground state.", "In our tests on oxides, the gap in r²SCAN with a U missed measured ones by 0.5 eV on average, and was about as often too wide as too narrow.", "r²SCAN+U can choose the wrong magnetic order, or give one to a crystal that really has none."], "caution": "Some of these results are doubtful; see the notes after them.", "structure": {"cell": {"a": 8.655, "b": 6.742, "c": 6.953, "beta": 111.36}, "sites": [["V", "2a", 0, 0, 0], ["V", "2b", 0, 0.9524, 0.5], ["V", "4c", 0.1664, 0.4084, 0.6672], ["V", "4c", 0.1668, 0.4555, 0.1667], ["O", "2a", 0, 0.2595, 0], ["O", "4c", 0.0648, 0.4544, 0.371], ["O", "4c", 0.1017, 0.949, 0.295], ["O", "4c", 0.1642, 0.1484, 0.6661], ["O", "4c", 0.2309, 0.9543, 0.0376], ["F", "2a", 0, 0.6561, 0], ["F", "4c", 0.1685, 0.7511, 0.6662]], "relaxed_in": "r²SCAN+U (U = 1 eV on V)", "starting_structure": "a calculated one from the Materials Project"}, "values": {"sites": {"V1": {"Vzz_1e21_V_per_m2": 12.6, "asymmetry": 0.17, "Vzz_axis": "along b (towards a neighbouring O)", "isotope": "51V", "quadrupole_coupling_size_MHz": 15.9, "highest_NQR_line_MHz": 3.39}, "V2": {"Vzz_1e21_V_per_m2": 7.33, "asymmetry": 0.37, "Vzz_axis": "along b", "isotope": "51V", "quadrupole_coupling_size_MHz": 9.21, "highest_NQR_line_MHz": 1.95}, "V3": {"Vzz_1e21_V_per_m2": 12.6, "asymmetry": 0.14, "Vzz_axis": "along b (towards a neighbouring O)", "isotope": "51V", "quadrupole_coupling_size_MHz": 15.8, "highest_NQR_line_MHz": 3.39}, "V4": {"Vzz_1e21_V_per_m2": 6.88, "asymmetry": 0.31, "Vzz_axis": "along b", "isotope": "51V", "quadrupole_coupling_size_MHz": 8.65, "highest_NQR_line_MHz": 1.84}, "O1": {"Vzz_1e21_V_per_m2": 2.59, "asymmetry": 0.95, "isotope": "17O", "quadrupole_coupling_size_MHz": 1.6, "highest_NQR_line_MHz": 0.426}, "O2": {"Vzz_1e21_V_per_m2": -1.65, "asymmetry": 0.45, "isotope": "17O", "quadrupole_coupling_size_MHz": 1.02, "highest_NQR_line_MHz": 0.296}, "O3": {"Vzz_1e21_V_per_m2": -1.84, "asymmetry": 0.37, "isotope": "17O", "quadrupole_coupling_size_MHz": 1.14, "highest_NQR_line_MHz": 0.333}, "O4": {"Vzz_1e21_V_per_m2": 2.61, "asymmetry": 0.93, "isotope": "17O", "quadrupole_coupling_size_MHz": 1.61, "highest_NQR_line_MHz": 0.431}, "O5": {"Vzz_1e21_V_per_m2": -1.67, "asymmetry": 0.49, "isotope": "17O", "quadrupole_coupling_size_MHz": 1.03, "highest_NQR_line_MHz": 0.297}, "F1": {"Vzz_1e21_V_per_m2": -8.49, "asymmetry": 0.36}, "F2": {"Vzz_1e21_V_per_m2": -8.12, "asymmetry": 0.44}}}, "ground_state": {"method": "r²SCAN+U", "program": "dft", "energy_above_hull_meV_per_atom": 2, "magnetic_order": "ferromagnetic"}, "notes_on_the_results": {"notes": ["By Löwdin's projections, V1's d orbitals hold 3.16 electrons, and dxy + dx²−y² − (dxz + dyz)/2 − dz² is +0.56, with z along the axis of Vzz; V2's d orbitals hold 3.21 electrons, and dxy + dx²−y² − (dxz + dyz)/2 − dz² is +0.26, with z along the axis of Vzz; V3's d orbitals hold 3.16 electrons, and dxy + dx²−y² − (dxz + dyz)/2 − dz² is +0.55, with z along the axis of Vzz. These counts move charge from anions to cations, so they compare only between sites with like neighbours, and to about 0.03 electron. A positive imbalance makes Vzz more positive, but uneven p orbitals, which aren't counted, often outweigh it.", "Where the asymmetry is near 1, Vzz's sign and axis say little.", "The remaining notes are on the crystal's structure and ground state.", "The electrons with a U may settle in several states, and this is the lowest that a search found in this cell."]}, "run_times": {"this_property": ["r²SCAN+U single point with electric field gradients (18 atoms, 243 k-points, spin-polarised): 33 s on 16 vCPUs (AMD EPYC).", "r²SCAN+U single point (18 atoms, 243 k-points, spin-polarised): 90 s on 16 vCPUs (Intel Xeon).", "Together these used 33 vCPU-minutes."]}}